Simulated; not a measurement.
{"formula": "YbInI4", "space_group": "P2/m", "property": "magnetic ground state among collinear orders", "method": {"name": "r²SCAN+rVV10", "program": "dft", "known_error": "On compounds of Ce, Yb and the actinides in our tests, it told rightly whether a magnet has a net moment or is an antiferromagnet in 29 of 41, and gave moments to 30 of 43 that have no magnetic order. Its competing phases and elements may have used any of our builds. Put on one zero, their energies agreed within 0.13 meV per atom in nine of ten, but about one magnetic run in fifty ended in another state."}, "notes": ["The moments are spins alone, and a site's is that within a sphere whose radius is about 0.4 of its atom's shortest bond.", "The values with spin–orbit coupling rest on a further run, with no atom moved and the spins started along c. All the others leave it out.", "r²SCAN binds trivalent Yb too weakly, by about 0.6 eV for each Yb atom beyond its usual error, and divalent YbCl₂ by 0.4, in our tests against measurement. It also puts Yb's filled 4f levels too high, which narrows the gap of a compound of divalent Yb or closes it.", "r²SCAN+rVV10 can give a metal moments that are too large, or that the real one lacks, and can choose the wrong order."], "caution": "Some of these results are doubtful; see the notes after them.", "values": {"magnetic_order": "antiferromagnetic", "kind_of_order_is_decided_in_this_method": false, "net_moment_μB_per_formula_unit": 0.0, "site_moments_μB": {"Yb": [0.35, -0.35], "In": [0.03, -0.03]}, "with_spin_orbit": {"sizes_of_spin_moments_μB": {"Yb": 0.26}}, "without_it_on_the_same_k_points": {"sizes_of_spin_moments_μB": {"Yb": 0.35}}, "list_of_orders": [{"order": "the ground state's order (spins opposed in none of the Yb–Yb pairs at 4.35 Å, all at 6.93 Å and none at 7.92 Å)", "energy_meV_per_magnetic_atom": -0.7}, {"order": "spins opposed in all of the Yb–Yb pairs at 4.35 Å, none at 6.93 Å and all at 7.92 Å", "energy_meV_per_magnetic_atom": -0.4}, {"order": "spins opposed in all of the Yb–Yb pairs at 4.35 Å, all at 6.93 Å and all at 7.92 Å", "energy_meV_per_magnetic_atom": -0.2}, {"order": "parallel spins", "energy_meV_per_magnetic_atom": 0}]}, "structure": {"cell": {"a": 6.932, "b": 4.348, "c": 7.938, "beta": 91.75}, "sites": [["Yb", "1a", 0, 0, 0], ["In", "1f", 0, 0.5, 0.5], ["I", "2m", 0.2598, 0, 0.3172], ["I", "2n", 0.2544, 0.5, 0.8467]], "relaxed_in": "r²SCAN+rVV10", "starting_structure": "a calculated one from the Alexandria database"}, "ground_state": {"method": "r²SCAN+rVV10", "program": "dft", "energy_above_hull_meV_per_atom": 24}, "notes_on_the_results": {"notes": ["By their coarse meshes of k-points, the list's energies can be several meV off.", "The magnetic order is undecided, since the lowest states are too close to rank with confidence. One of them has a net moment of 0.5 μB per formula unit, and the values are for another. Spins are parallel out to 4.35 Å, and opposed in all of the Yb–Yb pairs at 6.93 Å and in none at 7.94 Å. The spins form alternating (100) layers, 6.9 Å apart.", "This is the lowest state found from 13 collinear starts. The list's distances and energies, per Yb, are from rougher runs with fewer k-points, on the structure relaxed from parallel spins. With the two compared states relaxed and with the full k-points, this state lies 2.0 meV per Yb below parallel spins. The list leaves out further states, from +0.4 up.", "With an open 4f shell on Yb, the crystal may really have a gap: in our tests r²SCAN left none in NaYbS₂, to which HSE06 gave 2.2 eV."]}}